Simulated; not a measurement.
{"formula": "Na2Cu3(SeO3)4·4H2O", "space_group": "P2_1/c", "property": "magnetic ground state among collinear orders", "method": {"name": "r²SCAN", "program": "dft", "known_error": "On insulators without a U in our tests, it told rightly whether a magnet has a net moment or is an antiferromagnet in 124 of 135, missed measured ordered moments by 0.4 μB on average, and gave an order to 9 of 22 that really have none. Its competing phases and elements may have used any of our builds. Put on one zero, their energies agreed within 0.13 meV per atom in nine of ten, but about one magnetic run in fifty ended in another state."}, "notes": ["The moments are spins alone, and a site's is that within a sphere whose radius is about 0.4 of its atom's shortest bond.", "A label such as Cu1 counts that element's sites, in the structure's order."], "caution": "Some of these results are doubtful; see the notes after them.", "values": {"magnetic_order": "antiferromagnetic", "kind_of_order_is_decided_in_this_method": true, "net_moment_μB_per_formula_unit": 0.0, "site_moments_μB": {"Cu1": [0.71, -0.71], "Cu2": [0.68, -0.68], "O1": [0.07, -0.07], "O2": [0.06, -0.06], "O3": [0.06, -0.06], "O7": [0.06, -0.06], "O8": [0.05, -0.05]}, "list_of_orders": [{"order": "the ground state's order (spins opposed in none of the Cu1–Cu2 pairs at 4.99 Å, all of the Cu1–Cu1 pairs at 5.21 Å and half of the Cu1–Cu2 pairs at 5.40 Å)", "energy_meV_per_magnetic_atom": -10.9}, {"order": "spins opposed in none of the Cu1–Cu2 pairs at 4.99 Å, all of the Cu1–Cu1 pairs at 5.21 Å and none of the Cu1–Cu2 pairs at 5.40 Å", "energy_meV_per_magnetic_atom": -10.8}, {"order": "spins opposed in none of the Cu1–Cu2 pairs at 4.99 Å, all of the Cu1–Cu1 pairs at 5.21 Å and all of the Cu1–Cu2 pairs at 5.40 Å", "energy_meV_per_magnetic_atom": -10.8}, {"order": "spins opposed in all of the Cu1–Cu2 pairs at 4.99 Å, all of the Cu1–Cu1 pairs at 5.21 Å and none of the Cu1–Cu2 pairs at 5.40 Å", "energy_meV_per_magnetic_atom": -7.9}, {"order": "parallel spins", "energy_meV_per_magnetic_atom": 0}]}, "structure": {"cell": {"a": 5.212, "b": 8.943, "c": 15.798, "beta": 92.56}, "sites": [["Na", "4e", 0.2593, 0.1407, 0.5405], ["Cu", "2a", 0, 0, 0], ["Cu", "4e", 0.2963, 0.0691, 0.3292], ["H", "4e", 0.2014, 0.0732, 0.138], ["H", "4e", 0.2739, 0.7202, 0.908], ["H", "4e", 0.3835, 0.7556, 0.8197], ["H", "4e", 0.4422, 0.0258, 0.0875], ["Se", "4e", 0.2035, 0.7158, 0.0976], ["Se", "4e", 0.2127, 0.0427, 0.7736], ["O", "4e", 0.0092, 0.0687, 0.4052], ["O", "4e", 0.0701, 0.0575, 0.2281], ["O", "4e", 0.1275, 0.7063, 0.5001], ["O", "4e", 0.2725, 0.0584, 0.8784], ["O", "4e", 0.2733, 0.0764, 0.0802], ["O", "4e", 0.3699, 0.6762, 0.8622], ["O", "4e", 0.4199, 0.5988, 0.2467], ["O", "4e", 0.4711, 0.6186, 0.073]], "relaxed_in": "r²SCAN", "starting_structure": "a measured one from the Crystallography Open Database"}, "ground_state": {"method": "r²SCAN", "program": "dft", "energy_above_hull_meV_per_atom": 0}, "notes_on_the_results": {"notes": ["By their coarse meshes of k-points, the list's energies can be several meV off.", "Spins are parallel out to 4.99 Å, and opposed in all of the Cu1–Cu1 pairs at 5.21 Å and in all of the Cu2–Cu2 pairs at 5.21 Å.", "This is the lowest state found from 19 collinear starts. The list's distances and energies, per Cu, are from rougher runs with fewer k-points, on the structure relaxed from parallel spins. With the two compared states relaxed and with the full k-points, this state lies 11.1 meV per Cu below parallel spins. The list leaves out further states, from −7.8 up.", "Without a U, the gap in r²SCAN of a compound with moments on an open d shell can be several times too narrow."]}}